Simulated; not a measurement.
{"formula": "Cs2Y2PaS6", "space_group": "C2/m", "property": "refractive index and optical absorption", "method": {"name": "r²SCAN+rVV10 by independent particles, moved to HSE06's gap, without excitons, local fields, phonons or spin–orbit coupling", "program": "dft", "known_error": "We have no test on magnets, and in our tests on 54 other crystals with direct gaps over 1.2 eV, it missed the refractive index measured below the gap by 3% on average."}, "notes": ["Spin–orbit coupling, which is left out, splits a partly filled f shell, and may change the gap and this spectrum markedly.", "The onsets share the error of HSE06's gap. We have no test on such magnets, and in our tests on four magnetic dioxides of actinides HSE06 missed the measured gap by 0.3 eV on average.", "Coordinates of k are in the reciprocal axes of the conventional cell.", "The remaining notes are on the crystal's structure and ground state.", "Few compounds of Pa have been made, so a missing competing phase is likelier than usual.", "A partly filled 5f shell has several states in r²SCAN, and a calculation can end in one that is up to 0.1 eV per atom above the lowest, with another gap and another ranking of the magnetic orders.", "r²SCAN puts the filled 5f levels of protactinium too high and the empty ones too low, so the real gap may be much wider than r²SCAN's.", "With spin–orbit coupling a gap in r²SCAN+rVV10 is usually too narrow, so it needn't be nearer the real one than the gap without.", "r²SCAN+rVV10 can choose the wrong magnetic order, or give one to a crystal that really has none."], "caution": "Some of these results are doubtful; see the notes after them.", "values": {"refractive_index_at_long_wavelengths": 2.09, "electronic_permittivity": 4.37, "refractive_index_at_589_nm": 2.34, "refractive_index_at_589_nm_by_polarisation": {"perpendicular to the ab plane": 2.08, "along a": 2.46, "along b": 2.47}, "birefringence_at_long_wavelengths": 0.137, "birefringence_at_589_nm": 0.395, "abbe_number": null, "onset_of_direct_absorption_at_1_per_μm_eV": 1.99, "onset_above_band_gap_eV": 0.03, "onset_of_direct_absorption_at_10_per_μm_eV": 4.7, "direct_absorption_at_589_nm_per_μm": 4.0, "efficiency_of_an_ideal_solar_cell_0.5_μm_thick_by_direct_absorption_percent": 18.8}, "structure": {"cell": {"a": 6.982, "b": 12.099, "c": 8.505, "beta": 106.1}, "sites": [["Cs", "4g", 0, 0.1681, 0], ["Y", "4h", 0, 0.3337, 0.5], ["Pa", "2c", 0, 0, 0.5], ["S", "4i", 0.2707, 0, 0.3204], ["S", "8j", 0.2259, 0.1662, 0.6793]], "relaxed_in": "r²SCAN+rVV10", "starting_structure": "a calculated one from the Alexandria database"}, "ground_state": {"method": "r²SCAN+rVV10", "program": "dft", "energy_above_hull_meV_per_atom": 0, "magnetic_order": "ferromagnetic", "kind_of_order_is_decided_in_this_method": false}, "notes_on_the_results": {"notes": ["Every transition is moved up by 1.29 eV, which makes the least direct gap 1.96 eV, as in HSE06. That is also its band gap.", "The transition across r²SCAN+rVV10's least direct gap, at the zone-boundary point k = (0, 1, 0), is weak: its Kane energy 2|p|²/m is 0.04 eV, as a mean over polarisations. The first transition at that point whose mean Kane energy is 1 eV or more lies 2.70 eV higher.", "Some polarisation reaches 1 per μm at 1.97 eV, and at 3.16 eV all of them do, a spread of 1.18 eV. The first polarisation lies along a and the last nearly perpendicular to the ab plane, 85° apart. In between, the strongest absorption falls back to 1.4 per μm, at 2.96 eV.", "Up to 9 eV, the mean ε₂, smoothed by 0.1 eV, has peaks of 1.0 at 2.2 eV, 5.5 at 5.1 eV and 6.8 at 8.3 eV.", "Light of 589 nm lies above the direct gap, so the index there is the real part of a complex one, which we haven't tested and which can change fast with the wavelength. The mean index doesn't rise from 656 nm to 486, where it is 2.24 and 2.12, so it has no Abbe number.", "Sunlight (AM1.5G) offers 15.6 mA/cm² above the band gap of 1.96 eV, of which a film 500 nm thick on a mirror, with no reflection at its front, absorbs 12.4. With only the radiative loss of a perfect absorber with that gap, a film's efficiency would be 18.8%. That is as uncertain as the absorption near the edge.", "The shift exceeds the gap that it corrects, so the strength of the absorption near the edge is uncertain. Where that absorption is strong, the index is uncertain too, even at long wavelengths. In a magnet one shift for all transitions is crude, and those within an ion's own shell, which colour many such crystals, are missing. With Pa, spin–orbit coupling could lower the edge by anything from almost nothing to about 1.2 eV, and no value from this spectrum is corrected for that. If p, d or f levels of Pa form a band edge, spin–orbit coupling mixes them, which can brighten a weak or forbidden transition, though not one that parity forbids, and can shrink the spread between polarisations. r²SCAN+rVV10 misplaces the f levels of Pa, so the transitions from or to them are unreliable.", "The remaining notes are on the crystal's structure and ground state.", "The ground state's moments on protactinium are the spins alone, without the orbital moments that spin–orbit coupling brings. The real moments on protactinium, and their order, may be quite different, or they may vanish.", "The magnetic order is undecided, since the lowest states are too close to rank with confidence."]}, "run_times": {"this_property": ["HSE06 single point with band energies, 2 runs (11 atoms, 3×3×3 k-mesh, bands at 5 k-points, spin-polarised): 2.9 to 3.3 min each on 16 vCPUs.", "PBEsol+U single point, 2 runs (11 atoms, 12 k-points, spin-polarised): 9 to 33 s each on 4 vCPUs.", "PBEsol+U search for the lowest filling of the orbitals (11 atoms, 12 k-points, spin-polarised, light settings): 82 s on 4 vCPUs (Intel Xeon).", "r²SCAN+rVV10 single point with independent-particle optics, 2 runs (11 atoms, 108 k-points, spin-polarised): 53 s (1 k-point for the optics, 41 empty bands) and 9.7 min (83 empty bands, k·p interpolation between the k-points) on 16 vCPUs.", "Together these used 4.6 vCPU-hours."]}}